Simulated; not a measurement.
{"material": "amorphous SiO₂/largely crystalline HfO₂ with an oxide layer of 75% Sc and 25% V", "family": "dipole layers between amorphous silica and largely crystalline hafnia", "design": {"dopant": "V", "codopant": "Sc", "share": 75}, "added_cations_1e14_per_cm2": {"Sc": 5.44, "V": 1.81}, "method": "Learned potentials made this structure. NEP89 quenched the two films, and PET-MAD relaxed them, and then, with every mass set to 25 u, melted the middle of the stack at 5000 K, held it at 3200 K for 4.5 ps, cooled it to 1400 K in 9 ps and then to 100 K, and relaxed it. r²SCAN at 500 eV (PAW, Γ point, dipole correction) then relaxed it for up to 12 steps, towards 0.12 eV/Å. Atoms tagged 0 stayed where the potentials put them, and those tagged 2 moved as one body. The undoped stacks' and crystalline oxides' values were calculated beforehand in the DFT code, with the same PAW files. A threshold shift is the vacuum step of a blank, which is the same stack with a layer of HfO₂, less this stack's.", "check_against_measurements": "This method missed its check: for six elements, differences between mean shifts were 0.32 V off, where 0.25 was allowed and predicting no change gives 0.44. That supports a large change's direction, and not its size. The other quantities are unchecked. Measured with Sc alone, in other stacks: −0.05 V for a whole film of its oxide, with fixed charge taken out (Adachi et al., ECS Transactions 11(4), 157, 2007). No measured shift was compared for V.", "limits": "There is no silicon channel, gate metal or fixed charge, and the layer was put at the interface by hand. The potentials have no explicit long-range electrostatics. PET-MAD's energies favour large dipoles more than r²SCAN's do, so it probably exaggerates differences between layers. The slab's free faces can set its gap. The melt's height is fixed by an assumed volume for each oxide, which the added thickness mostly repeats.", "note": "This is one small glass. Its step scatters from glass to glass by 0.6 to 1.2 V, depending on the layer, so only the mean of many is a prediction. A state's shares are as the DFT code divides it among the atoms, and another division would give other shares.", "zero_of_the_shifts": "The blank only adds HfO₂ to HfO₂, which should shift nothing, yet its vacuum step lies 0.26 ± 0.05 V from that of the stack with no layer, for an unknown cause. So the zero of these shifts is unsure by about that much, and those from the blank were mostly more negative than the measured ones. This layer's mean shift is negative from the blank and positive from the stack with no layer, so the calculation doesn't show which way it moves a threshold.", "threshold_shift_of_all_cells_V": {"mean": -0.195, "standard_error": 0.083, "cells": 126, "mean_from_the_stack_with_no_layer": 0.074}, "r2SCAN": {"vacuum_step_hafnia_less_silica_eV": -2.092, "slab_gap_eV": 2.287, "highest_filled_state_shares": {"Si": 0.02, "O": 0.95, "Hf": 0.0, "Sc": 0.01, "V": 0.02}, "lowest_empty_state_shares": {"Si": 0.0, "O": 0.27, "Hf": 0.03, "Sc": 0.02, "V": 0.68}, "threshold_shift_V": -0.05, "largest_force_left_eV_per_angstrom": 0.101, "dopants": {"Sc": {"effective_coordination_number": 4.55, "oxygen_bond_angstrom": 2.04, "share_of_its_oxygens_on_Si": 0.38, "share_of_its_oxygens_on_Hf": 0.46}, "V": {"effective_coordination_number": 3.97, "oxygen_bond_angstrom": 1.714, "share_of_its_oxygens_on_Si": 0.0, "share_of_its_oxygens_on_Hf": 0.5}}, "Si_O_Si_bridges": 41, "oxygens_on_one_Si": 14, "O_O_bonds": 0}, "structure_from_the_learned_potentials": {"cell_angstrom": [10.5, 10.5, 29.0], "elements": "Si Si O O O Si O Si Si O O Si O O Si O O O O O O Si O O Si Si Si Si O O O Si O O O O Si O Si O O O O O Si O O O Si O O Si O Si O O Si O O O Si O Si O O O O O Si O Si O Hf O Hf O O O O O O O O O Hf Hf Hf Hf O O O O O O O Hf Hf Hf O O O O O Hf Hf O O O O Hf O Hf O O O Hf O Hf Hf O Hf O O Hf O O O O Hf Hf Hf O Hf O O O O O Hf O Hf O O O O O O O O O O Sc O O Sc V O O Sc Sc Sc O O Sc V O", "tags": "1101001110111000010010110100001001100010000000110111110001011111001110111111111111212121212221121122212222212222121221221212122121211121211112221111111111111111111111", "positions_angstrom": [[8.37, 0.641, 14.628], [5.726, 7.546, 9.469], [6.332, 1.3, 5.13], [3.742, 4.382, 10.872], [5.314, 8.679, 8.337], [4.929, 1.329, 5.984], [3.695, 1.936, 12.049], [7.152, 3.559, 10.157], [1.352, 9.409, 9.95], [9.841, 3.925, 6.857], [5.659, 3.074, 9.652], [5.803, 9.467, 19.012], [7.9, 2.234, 10.772], [1.359, 10.039, 5.377], [8.41, 9.022, 7.324], [3.289, 8.158, 5.557], [5.456, 6.79, 6.353], [1.662, 1.324, 13.798], [3.045, 9.826, 7.57], [9.927, 9.384, 6.895], [4.58, 6.706, 10.189], [8.284, 3.799, 7.319], [1.16, 1.973, 11.387], [0.925, 9.465, 11.505], [10.483, 0.13, 6.022], [3.355, 5.941, 10.961], [7.74, 1.018, 5.904], [6.879, 6.454, 7.048], [4.402, 2.863, 6.064], [0.426, 1.409, 6.892], [1.253, 0.403, 9.355], [3.821, 6.833, 6.336], [3.861, 0.31, 5.293], [6.072, 0.796, 11.956], [7.625, 9.754, 14.736], [8.003, 7.577, 6.719], [0.567, 2.962, 7.283], [3.082, 6.84, 7.814], [1.495, 1.955, 9.765], [7.867, 2.301, 6.891], [8.279, 9.181, 8.916], [9.19, 0.723, 5.151], [6.716, 6.516, 8.667], [3.444, 5.372, 5.709], [4.472, 10.071, 8.343], [1.948, 3.514, 6.709], [9.976, 0.365, 14.995], [2.822, 8.624, 9.934], [2.856, 9.693, 5.939], [3.033, 6.572, 12.372], [3.013, 2.397, 9.406], [2.169, 7.366, 9.029], [6.516, 8.336, 10.635], [7.644, 0.975, 11.711], [8.104, 3.951, 8.91], [0.556, 2.949, 8.901], [3.469, 4.04, 6.659], [8.884, 7.531, 11.151], [7.447, 10.14, 6.686], [0.753, 8.224, 8.939], [4.132, 3.58, 9.521], [3.818, 9.895, 12.209], [2.23, 2.36, 12.635], [8.62, 1.168, 13.057], [3.98, 4.497, 8.164], [5.157, 0.792, 7.517], [2.025, 6.094, 9.999], [8.416, 10.135, 11.229], [4.521, 0.589, 11.468], [7.414, 4.981, 6.623], [8.103, 8.723, 10.466], [7.071, 4.751, 11.19], [7.93, 3.435, 16.393], [4.167, 8.29, 14.241], [7.747, 1.391, 19.748], [1.301, 5.381, 18.187], [9.264, 0.181, 19.361], [5.842, 2.662, 20.233], [6.164, 4.18, 16.673], [6.901, 9.737, 17.908], [7.54, 2.688, 18.223], [9.441, 5.525, 19.068], [2.374, 9.532, 23.861], [6.131, 5.498, 19.463], [2.372, 2.848, 22.336], [2.195, 3.525, 18.332], [5.871, 8.097, 22.342], [7.895, 6.63, 19.602], [4.122, 6.694, 21.856], [5.87, 8.039, 19.89], [9.373, 9.528, 23.866], [7.621, 9.216, 22.049], [2.371, 1.472, 23.808], [3.611, 7.183, 17.885], [0.58, 7.904, 18.271], [4.124, 0.183, 23.433], [2.68, 5.856, 16.431], [0.223, 4.536, 14.27], [2.372, 6.722, 23.811], [0.622, 9.215, 22.046], [0.625, 6.695, 21.855], [4.257, 9.755, 18.562], [0.622, 3.966, 22.043], [5.872, 2.849, 22.336], [7.623, 0.181, 23.434], [2.37, 4.28, 23.862], [7.62, 6.696, 21.855], [0.886, 5.947, 15.519], [4.121, 1.444, 21.852], [7.622, 5.432, 23.435], [0.624, 1.444, 21.85], [9.372, 2.848, 22.336], [9.35, 7.811, 20.325], [5.873, 4.277, 23.865], [2.498, 7.687, 20.132], [4.122, 5.432, 23.437], [7.623, 1.444, 21.851], [2.332, 8.843, 18.238], [0.623, 5.431, 23.434], [9.373, 6.719, 23.809], [0.384, 1.205, 19.731], [4.122, 3.966, 22.048], [10.089, 2.985, 15.348], [9.372, 8.098, 22.34], [2.313, 2.529, 20.203], [4.125, 9.218, 22.044], [9.372, 1.468, 23.804], [9.384, 2.562, 20.284], [2.373, 8.098, 22.339], [4.281, 6.548, 19.65], [0.623, 0.183, 23.432], [4.143, 5.758, 15.174], [5.591, 3.729, 18.514], [8.923, 5.127, 16.036], [5.872, 9.526, 23.87], [2.096, 10.497, 19.537], [9.373, 4.278, 23.863], [0.74, 2.147, 17.956], [3.92, 1.059, 19.776], [7.587, 1.816, 15.364], [9.937, 6.362, 17.141], [5.873, 1.466, 23.803], [7.623, 3.966, 22.046], [5.869, 6.717, 23.811], [4.039, 2.289, 18.229], [5.936, 0.194, 20.072], [4.49, 0.232, 9.863], [1.097, 9.122, 13.976], [1.799, 3.799, 13.211], [5.996, 7.582, 16.061], [2.082, 8.008, 16.159], [7.92, 6.138, 12.234], [9.78, 8.18, 15.943], [2.401, 3.771, 16.377], [0.532, 6.689, 19.835], [5.22, 7.058, 14.65], [3.786, 4.764, 18.912], [8.164, 7.253, 17.755], [0.94, 1.701, 15.858], [7.578, 8.654, 16.379], [2.76, 8.465, 12.797], [6.404, 6.663, 13.497], [9.382, 5.186, 13.129], [0.201, 0.21, 12.891], [0.777, 8.993, 15.655], [1.346, 10.265, 16.759]]}, "structure_after_r2SCAN": {"cell_angstrom": [10.5, 10.5, 29.0], "elements": "Si Si O O O Si O Si Si O O Si O O Si O O O O O O Si O O Si Si Si Si O O O Si O O O O Si O Si O O O O O Si O O O Si O O Si O Si O O Si O O O Si O Si O O O O O Si O Si O Hf O Hf O O O O O O O O O Hf Hf Hf Hf O O O O O O O Hf Hf Hf O O O O O Hf Hf O O O O Hf O Hf O O O Hf O Hf Hf O Hf O O Hf O O O O Hf Hf Hf O Hf O O O O O Hf O Hf O O O O O O O O O O Sc O O Sc V O O Sc Sc Sc O O Sc V O", "tags": "1101001110111000010010110100001001100010000000110111110001011111001110111111111111212121212221121122212222212222121221221212122121211121211112221111111111111111111111", "positions_angstrom": [[8.541, 0.494, 14.604], [5.726, 7.543, 9.465], [6.332, 1.3, 5.13], [3.786, 4.325, 10.836], [5.314, 8.679, 8.337], [4.929, 1.329, 5.984], [3.814, 1.948, 12.02], [7.184, 3.437, 10.138], [1.352, 9.385, 9.943], [9.841, 3.925, 6.857], [5.687, 3.001, 9.603], [6.147, 9.253, 18.97], [7.952, 2.09, 10.689], [1.359, 10.039, 5.377], [8.41, 9.022, 7.324], [3.289, 8.158, 5.557], [5.456, 6.79, 6.353], [1.827, 1.258, 13.78], [3.045, 9.826, 7.57], [9.927, 9.384, 6.895], [4.582, 6.694, 10.181], [8.284, 3.799, 7.319], [1.266, 1.954, 11.385], [0.919, 9.4, 11.494], [10.483, 0.13, 6.022], [3.383, 5.873, 10.933], [7.74, 1.018, 5.904], [6.879, 6.454, 7.048], [4.402, 2.863, 6.064], [0.426, 1.409, 6.892], [1.252, 0.384, 9.363], [3.821, 6.833, 6.336], [3.861, 0.31, 5.293], [6.15, 0.728, 11.97], [7.845, 9.58, 14.688], [8.003, 7.577, 6.719], [0.567, 2.962, 7.283], [3.082, 6.84, 7.814], [1.518, 1.942, 9.743], [7.867, 2.301, 6.891], [8.279, 9.181, 8.916], [9.19, 0.723, 5.151], [6.716, 6.516, 8.667], [3.444, 5.372, 5.709], [4.472, 10.071, 8.343], [1.948, 3.514, 6.709], [10.155, 0.241, 14.949], [2.826, 8.598, 9.962], [2.856, 9.693, 5.939], [3.076, 6.464, 12.364], [3.036, 2.354, 9.349], [2.177, 7.339, 9.039], [6.534, 8.303, 10.638], [7.726, 0.877, 11.704], [8.104, 3.951, 8.91], [0.556, 2.949, 8.901], [3.469, 4.04, 6.659], [8.931, 7.411, 11.002], [7.447, 10.14, 6.686], [0.771, 8.203, 8.926], [4.165, 3.529, 9.481], [3.826, 9.937, 12.228], [2.352, 2.327, 12.623], [8.714, 1.093, 13.048], [3.98, 4.497, 8.164], [5.157, 0.792, 7.517], [2.042, 6.056, 9.996], [8.466, 10.012, 11.265], [4.599, 0.573, 11.465], [7.414, 4.981, 6.623], [8.124, 8.65, 10.441], [7.115, 4.558, 11.249], [8.222, 3.263, 16.386], [4.404, 8.187, 14.116], [8.097, 1.185, 19.726], [1.638, 5.158, 18.189], [9.608, -0.021, 19.32], [6.204, 2.431, 20.229], [6.467, 4.02, 16.693], [7.229, 9.526, 17.855], [7.888, 2.519, 18.219], [9.75, 5.318, 19.017], [2.725, 9.275, 23.847], [6.476, 5.288, 19.459], [2.723, 2.591, 22.322], [2.546, 3.326, 18.311], [6.222, 7.84, 22.328], [8.22, 6.435, 19.574], [4.473, 6.436, 21.842], [6.229, 7.827, 19.849], [9.725, 9.271, 23.852], [7.973, 8.958, 22.035], [2.722, 1.215, 23.794], [3.922, 6.929, 17.859], [0.913, 7.675, 18.25], [4.475, -0.075, 23.419], [2.988, 5.661, 16.37], [0.319, 4.449, 14.289], [2.724, 6.465, 23.797], [0.974, 8.958, 22.032], [0.976, 6.437, 21.841], [4.588, 9.52, 18.551], [0.973, 3.708, 22.029], [6.223, 2.592, 22.322], [7.974, -0.076, 23.42], [2.721, 4.023, 23.848], [7.972, 6.438, 21.841], [1.163, 5.781, 15.525], [4.472, 1.187, 21.838], [7.974, 5.175, 23.421], [0.976, 1.186, 21.836], [9.724, 2.59, 22.322], [9.705, 7.568, 20.31], [6.225, 4.019, 23.851], [2.836, 7.464, 20.116], [4.473, 5.175, 23.423], [7.975, 1.186, 21.837], [2.658, 8.616, 18.21], [0.974, 5.174, 23.42], [9.724, 6.462, 23.795], [0.734, 0.992, 19.695], [4.474, 3.709, 22.034], [10.301, 2.828, 15.363], [9.724, 7.84, 22.326], [2.652, 2.287, 20.186], [4.477, 8.961, 22.03], [9.724, 1.21, 23.79], [9.731, 2.339, 20.271], [2.725, 7.841, 22.325], [4.618, 6.335, 19.63], [0.974, -0.075, 23.418], [4.389, 5.634, 15.047], [5.928, 3.524, 18.531], [9.218, 4.977, 15.961], [6.223, 9.269, 23.856], [2.424, 10.269, 19.496], [9.724, 4.021, 23.849], [1.074, 1.969, 17.936], [4.259, 0.831, 19.748], [7.789, 1.632, 15.426], [10.235, 6.188, 17.124], [6.225, 1.209, 23.789], [7.974, 3.709, 22.032], [6.221, 6.46, 23.797], [4.396, 2.071, 18.224], [6.287, -0.026, 20.033], [4.522, 0.208, 9.868], [1.344, 9.036, 13.97], [1.905, 3.741, 13.24], [6.222, 7.446, 15.997], [2.406, 7.85, 16.129], [8.077, 5.99, 12.124], [10.073, 8.005, 15.923], [2.783, 3.602, 16.378], [0.878, 6.438, 19.81], [5.445, 6.961, 14.564], [4.119, 4.525, 19.022], [8.453, 7.054, 17.722], [1.151, 1.534, 15.825], [7.859, 8.44, 16.308], [2.925, 8.377, 12.733], [6.624, 6.585, 13.411], [9.528, 5.107, 13.095], [0.361, 0.146, 12.901], [1.077, 8.817, 15.64], [1.574, 10.093, 16.736]]}, "run_times": ["melt and quench of 2 cells with the learned potential PET-MAD, 64 runs (166 atoms): 2,687 to 6,491 s each on 4 vCPUs (AMD EPYC, Intel Xeon).", "r²SCAN relaxation, 128 runs (166 atoms): 112 to 1,077 s each on 16 vCPUs (AMD EPYC, Intel Xeon).", "HSE06 single point, 4 runs (166 atoms): 555 to 1,062 s each on 16 vCPUs (AMD EPYC, Intel Xeon)."]}